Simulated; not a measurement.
{"material": "amorphous Y₇₁Si₂₉ oxide", "nominal_atomic_percent": {"O": 62.19, "Si": 10.96, "Y": 26.84}, "how_its_cells_were_made": "The learned potential PET-MAD-S 1.6 cooled 6 melts of about 100 atoms (starting temperature 3700 to 4200 K) at 82 to 92 K/ps, with its pressure corrected to DFT's, to 45% of their starting temperature, and then to 300 K in a few ps. VASP, in r²SCAN+rVV10 without spin, then relaxed each glass's atoms and volume at 0 K. Springs kept the hot anions from pairing. So fast a quench leaves more disorder than a real glass has, and the composition may really crystallise or unmix.", "cell": "Number 5 of 6. One cell's values scatter about the glass's.", "atoms_in_the_cell": {"O": 61, "Si": 11, "Y": 26}, "structure": {"method": "A learned potential's quench, last relaxed in r²SCAN+rVV10 by our DFT code.", "cubic_cell_side_angstrom": 11.072, "positions_angstrom": {"O": [[2.55, 2.76, 1.93], [2.23, 5.21, 2.55], [5.11, 9.5, 2.64], [1.93, 5.52, 8.18], [3.67, 4.46, 10.43], [8.04, 10.7, 6.65], [5.42, 2.37, 10.76], [8.26, 7.93, 5.99], [10.28, 6.11, 6.15], [2.11, 2.95, 7.13], [6.8, 4.88, 10.9], [10.58, 11.0, 1.43], [6.96, 3.36, 3.6], [10.55, 5.08, 3.6], [7.05, 9.8, 0.17], [10.33, 8.42, 9.7], [5.53, 9.7, 6.7], [6.36, 10.88, 4.61], [8.43, 2.83, 6.25], [1.22, 5.41, 0.01], [3.21, 7.33, 9.94], [0.54, 2.49, 0.0], [5.35, 7.31, 5.09], [2.98, 8.04, 1.88], [2.26, 9.07, 4.72], [2.04, 8.16, 7.89], [7.85, 1.47, 0.8], [1.79, 10.33, 10.31], [3.46, 3.55, 4.35], [10.93, 9.67, 6.51], [3.0, 2.1, 9.77], [10.68, 8.04, 4.16], [5.84, 8.49, 9.23], [3.68, 0.59, 5.34], [10.8, 3.14, 8.34], [4.67, 4.56, 2.24], [9.67, 0.2, 9.54], [0.05, 1.32, 6.53], [4.75, 3.33, 8.31], [1.63, 5.78, 5.31], [8.2, 5.62, 4.7], [4.15, 6.56, 7.53], [5.48, 4.23, 5.84], [7.72, 5.81, 7.32], [9.73, 4.46, 0.51], [4.49, 9.5, 0.18], [5.79, 7.28, 0.54], [6.01, 1.37, 6.67], [8.48, 9.11, 2.77], [8.38, 7.16, 0.32], [5.52, 1.44, 2.43], [7.25, 5.88, 2.22], [7.86, 2.29, 9.0], [8.83, 0.68, 3.6], [0.14, 10.86, 3.86], [10.6, 2.29, 2.81], [10.73, 7.81, 1.35], [4.89, 0.16, 9.03], [0.03, 3.68, 5.63], [2.71, 10.55, 2.01], [2.3, 10.84, 7.66]], "Si": [[7.09, 6.22, 0.63], [0.5, 2.82, 6.94], [8.63, 6.36, 6.07], [10.29, 0.7, 2.85], [0.16, 5.2, 5.07], [4.31, 3.11, 9.88], [2.83, 6.83, 8.47], [3.82, 9.42, 1.69], [5.9, 8.7, 10.8], [3.23, 3.95, 2.8], [6.5, 10.94, 6.23]], "Y": [[1.56, 3.83, 9.58], [6.86, 3.69, 7.47], [6.03, 5.46, 4.05], [0.49, 4.03, 1.73], [6.67, 0.75, 10.03], [2.04, 1.01, 0.51], [6.14, 7.59, 7.19], [10.43, 6.47, 10.67], [9.27, 9.68, 4.91], [1.59, 11.06, 5.56], [0.93, 7.86, 5.97], [3.39, 4.7, 6.39], [1.01, 9.01, 2.67], [9.16, 1.25, 7.57], [0.32, 10.01, 8.71], [4.48, 9.31, 4.72], [9.37, 9.45, 0.28], [9.18, 7.03, 2.78], [3.28, 6.13, 0.73], [6.46, 3.24, 1.44], [9.47, 2.42, 10.67], [6.98, 10.9, 2.43], [3.85, 1.29, 7.55], [5.21, 2.03, 4.45], [3.47, 9.58, 9.16], [8.97, 3.22, 4.26]]}}, "density": {"method": "The volume that VASP's r²SCAN+rVV10 gave after the learned potential's quench.", "known_error": "It was 4% from the measured density (root mean square) in 45 oxide glasses and dense films.", "g_per_cm3": 4.4}, "thermal_conductivity": {"method": "Calculated by the harmonic theory of Allen and Feldman, in r²SCAN+rVV10 without spin, by our plane-wave PAW DFT code. That relaxed the cell's atoms again at its volume, to 0.003 eV/Å, and found its force constants by perturbation theory, at 500 eV and Γ. They were interpolated to 4×4×4 wavevectors, with the long-ranged forces of the Born charges. A mode's diffusivity sums its couplings to the others by the heat flux, and we gave that sum's delta function a Gaussian's standard deviation of 1.1 meV, which is four spacings of the lower half of the modes. The modes have Bose–Einstein statistics, and the structure is frozen at every temperature. Anharmonicity, the long free paths of sound waves, any electrons' heat and a film's interfaces are left out.", "known_error": "It usually reads low, and it failed its check on films. For about 55 bulk oxide glasses at room temperature, it gave a median 0.8 of the measured value, and 0.65 to 1.1 for eight in ten. About a quarter of those were measured as diffusivities, which we multiplied by our own heat capacities. For 19 oxide and nitride films the median was 0.8 too, but that range was 0.5 to 1.6, and it predicted the changes between one laboratory's films no better than assuming none. In–Zn and In–Ga–Zn oxides read 0.45 to 0.75, and no oxide of Hf or Zr could be checked. Other temperatures are nearly unchecked, and the cold values can be much lower still, as Si₃N₄'s was at 100 K.", "at_300_k_w_per_m_k": 0.776, "along_x_y_and_z_at_300_k_w_per_m_k": [0.783, 0.798, 0.747], "by_temperature_w_per_m_k": {"100 K": 0.416, "150 K": 0.564, "200 K": 0.662, "250 K": 0.729, "300 K": 0.776, "400 K": 0.834, "500 K": 0.867, "600 K": 0.887}}, "dielectric_response": {"method": "Perturbation theory in r²SCAN+rVV10 by our DFT code, on a shifted 2×2×2 mesh, with the ions' part from the harmonic modes at Γ. One soft mode can dominate that part in a cell.", "known_error": "These weren't themselves checked against measurements. In 356 oxide cells both constants were a median 2% above those of a method in VASP, whose static constant erred by about 25% against measured oxides. That one was 1.6 to 1.8 times too high for five of nine films with much La or Zr, and only 0.4 to 0.6 of the four highest measured constants, those of Nb₂O₅, SrTa₂O₆, LaLuO₃ and a bismuth borate.", "electronic_dielectric_constant": 3.38, "static_dielectric_constant": 13.8, "mean_born_charges_e": {"O": -2.13, "Si": 3.17, "Y": 3.67}}, "run_times": ["r²SCAN+rVV10 relaxation, perturbation theory with a field and Allen–Feldman sums in our DFT code (98 atoms): 518 s on 16 vCPUs (AMD EPYC)."]}